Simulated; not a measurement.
{"material": "amorphous Ga₀.₉Zn₀.₁O₁.₄₅ on Si", "family": "amorphous insulators on silicon, germanium and other cubic channels", "design": {"channel": "Si", "host": "Ga", "guest": "Zn", "share": 0.1, "nitrogen": 0}, "what": "one periodic stack of amorphous Ga₀.₉Zn₀.₁O₁.₄₅ and Si(001), with two interfaces", "formula": "Ga50Zn6O97Si88", "method": "A stack is periodic, with two abrupt interfaces on Si(001), and has no native oxide, interlayer, hydrogen or fixed charge. The insulator has just enough extra anions to take the electrons of the faces' cut bonds. The insulator was melted and quenched between the faces by the learned potential PET-MAD, with every mass set to 25 u, under restraints that keep the channel whole, its back bonds free of anions, the anions apart and the film unpolarised. Then r²SCAN relaxed it for up to about eight steps at one k-point, with the channel's inner planes held, and lined up the two sides by the potentials at their atoms. The insulator's edges are medians over 6 cells of the glass alone, which PET-MAD quenched and r²SCAN relaxed. They are from PBE0 with 1/ε∞ of exact exchange, in one snapshot of PET-MAD's zero-point and 300 K vibrations. The channel's edges are HSE06's at r²SCAN's lattice, with the valence edge raised as spin–orbit coupling raises r²SCAN's. The code is our DFT code, but for the channel's lattice and spin–orbit shift and the glass's ε∞, which are VASP's.", "check_against_measurements": {"summary": "This method failed its check, against internal photoemission from one group on 12 channels and photoemission from seven groups on silicon. Between channels, a change in the insulator's conduction edge over the channel's valence edge was 0.68 eV off (root mean square), where 0.5 was allowed and predicting no change gives 0.70. A change of insulator was 0.69 eV off for electrons, against 0.64, and 0.87 for holes, against 0.92. Without silica, both were about twice as far off as predicting no change. Against internal photoemission, the conduction edges of insulators other than silica lay 0.5 eV too low on silicon, on average, and 0.5 eV too high on germanium. Barriers for holes were 0.7 eV too high on average, and Al₂O₃'s and HfO₂'s on silicon 0.9 to 2.3 eV too high. Nine of the alloy channels weren't compared, SiGe among them. The channel's gap, which the barrier for electrons subtracts, is unchecked, as are the density, the permittivity and the bonds.", "properties": {}}, "caveats": ["The potential feels no long-range field, and it sets where the ions near the interface end up, and so the interface's dipole. Melting eight pairs again in r²SCAN moved their mean barriers by up to 0.7 eV, and the standard errors leave that out.", "A stack has a gap if r²SCAN gives it over 0.3 eV at its one k-point. The others are averaged in, and the mean is unsound if they are the majority.", "By our own rule, a cell is partly crystallised if its cations' strongest Bragg peak is over half a perfect crystal's. Glassy ones have 0.15 to 0.4 of it, and some lie between.", "The hybrid's gaps of these glasses can miss those of real films by about 2 eV either way. Silica's is 9.9 eV against a measured 8.9 (Afanas'ev and Stesmans, 2000)."], "this_stack": {"electron_barrier_ev": -0.42, "hole_barrier_ev": 3.84, "r2scan_gap_at_one_k_point_ev": 0.52}, "mean_of_all_stacks": {"electron_barrier_ev": null, "hole_barrier_ev": null, "percent_with_a_gap": 20.0}, "partly_crystallised": false, "strongest_bragg_peak_of_the_cations": 0.2, "mean_atom_of_the_channel_faces": {"bonds_to_insulator_anions": 2.062, "bonds_to_insulator_cations": 0.0, "bonds_along_the_face": 0.0, "share_with_under_four_bonds": 0.0}, "largest_force_left_ev_angstrom": 0.115, "quench_ps": 14.1, "structure_from_learned_potential": {"lattice_angstrom": [[10.88, 0.0, 0.0], [0.0, 10.88, 0.0], [0.0, 0.0, 32.713]], "sites_fractional": [["Si", 0.0245, 0.0297, 0.4155], ["Si", 0.2416, 0.2328, 0.4175], ["Si", 0.0258, 0.5338, 0.4134], ["Si", 0.2322, 0.7396, 0.4135], ["Si", 0.5383, 0.0548, 0.4329], ["Si", 0.7244, 0.2132, 0.422], ["Si", 0.5269, 0.5169, 0.4159], ["Si", 0.7206, 0.7402, 0.4178], ["Si", 0.132, 0.3791, 0.3753], ["Si", 0.3895, 0.1204, 0.3782], ["Si", 0.1234, 0.8796, 0.3733], ["Si", 0.3798, 0.6263, 0.375], ["Si", 0.6328, 0.3689, 0.3756], ["Si", 0.8754, 0.1292, 0.3737], ["Si", 0.6168, 0.8817, 0.3747], ["Si", 0.8727, 0.6359, 0.3749], ["Si", 0.0024, 0.2544, 0.3333], ["Si", 0.2567, 0.0024, 0.3341], ["Si", 0.9986, 0.7546, 0.3322], ["Si", 0.2549, 0.5018, 0.333], ["Si", 0.5017, 0.251, 0.3338], ["Si", 0.7509, 0.9987, 0.3333], ["Si", 0.5007, 0.7528, 0.3326], ["Si", 0.7536, 0.5001, 0.3338], ["Si", 0.125, 0.125, 0.291], ["Si", 0.375, 0.375, 0.291], ["Si", 0.125, 0.625, 0.291], ["Si", 0.375, 0.875, 0.291], ["Si", 0.625, 0.125, 0.291], ["Si", 0.875, 0.375, 0.291], ["Si", 0.625, 0.625, 0.291], ["Si", 0.875, 0.875, 0.291], ["Si", 0.0, 0.0, 0.2494], ["Si", 0.25, 0.25, 0.2494], ["Si", 0.0, 0.5, 0.2494], ["Si", 0.25, 0.75, 0.2494], ["Si", 0.5, 0.0, 0.2494], ["Si", 0.75, 0.25, 0.2494], ["Si", 0.5, 0.5, 0.2494], ["Si", 0.75, 0.75, 0.2494], ["Si", 0.125, 0.375, 0.2079], ["Si", 0.375, 0.125, 0.2079], ["Si", 0.125, 0.875, 0.2079], ["Si", 0.375, 0.625, 0.2079], ["Si", 0.625, 0.375, 0.2079], ["Si", 0.875, 0.125, 0.2079], ["Si", 0.625, 0.875, 0.2079], ["Si", 0.875, 0.625, 0.2079], ["Si", 0.0, 0.25, 0.1663], ["Si", 0.25, 0.0, 0.1663], ["Si", 0.0, 0.75, 0.1663], ["Si", 0.25, 0.5, 0.1663], ["Si", 0.5, 0.25, 0.1663], ["Si", 0.75, 0.0, 0.1663], ["Si", 0.5, 0.75, 0.1663], ["Si", 0.75, 0.5, 0.1663], ["Si", 0.125, 0.125, 0.1247], ["Si", 0.375, 0.375, 0.1247], ["Si", 0.125, 0.625, 0.1247], ["Si", 0.375, 0.875, 0.1247], ["Si", 0.625, 0.125, 0.1247], ["Si", 0.875, 0.375, 0.1247], ["Si", 0.625, 0.625, 0.1247], ["Si", 0.875, 0.875, 0.1247], ["Si", 0.0009, 0.0032, 0.0832], ["Si", 0.2479, 0.2491, 0.082], ["Si", 1.0, 0.5018, 0.0816], ["Si", 0.2489, 0.7487, 0.0831], ["Si", 0.5022, 0.001, 0.0829], ["Si", 0.7472, 0.251, 0.0823], ["Si", 0.5055, 0.4981, 0.0819], ["Si", 0.7466, 0.7495, 0.0816], ["Si", 0.1238, 0.3745, 0.0394], ["Si", 0.3795, 0.1262, 0.0409], ["Si", 0.1248, 0.8771, 0.042], ["Si", 0.3785, 0.6258, 0.0425], ["Si", 0.6283, 0.3732, 0.0368], ["Si", 0.8756, 0.1286, 0.0419], ["Si", 0.6249, 0.88, 0.0395], ["Si", 0.8715, 0.6241, 0.0389], ["Si", 0.9775, 0.2679, 0.9975], ["Si", 0.2728, 0.9811, 0.0016], ["Si", 0.9764, 0.7766, 0.001], ["Si", 0.2782, 0.4777, 0.0016], ["Si", 0.4807, 0.2649, 0.9955], ["Si", 0.7732, 0.988, 0.9987], ["Si", 0.4772, 0.7722, 0.9998], ["Si", 0.7723, 0.4791, 0.9934], ["O", 0.459, 0.6955, 0.5049], ["O", 0.0324, 0.7289, 0.9589], ["O", 0.5134, 0.2129, 0.9496], ["O", 0.4853, 0.5509, 0.8917], ["O", 0.6606, 0.5372, 0.7408], ["Ga", 0.1276, 0.6246, 0.9318], ["Ga", 0.275, 0.9066, 0.9163], ["O", 0.0603, 0.2601, 0.5034], ["O", 0.2296, 0.8242, 0.7494], ["Ga", 0.9725, 0.1362, 0.6614], ["O", 0.2923, 0.2701, 0.4626], ["O", 0.232, 0.0314, 0.9564], ["O", 0.2322, 0.7999, 0.6564], ["Ga", 0.159, 0.2019, 0.8379], ["O", 0.0273, 0.1952, 0.9586], ["O", 0.6141, 0.3584, 0.5274], ["Ga", 0.8625, 0.1333, 0.8461], ["O", 0.4137, 0.239, 0.5283], ["Ga", 0.2827, 0.3986, 0.7138], ["O", 0.8269, 0.7105, 0.799], ["O", 0.8369, 0.0662, 0.5202], ["O", 0.2772, 0.2498, 0.7355], ["O", 0.1428, 0.1718, 0.6583], ["Zn", 0.3988, 0.175, 0.9026], ["O", 0.8623, 0.9646, 0.8546], ["Zn", 0.3763, 0.9612, 0.8326], ["O", 0.4519, 0.9641, 0.7805], ["Ga", 0.9507, 0.3738, 0.7947], ["Ga", 0.1329, 0.7495, 0.6125], ["Ga", 0.6137, 0.816, 0.6705], ["Ga", 0.4939, 0.4461, 0.8424], ["O", 0.9778, 0.9971, 0.4616], ["Ga", 0.9731, 0.5611, 0.7069], ["O", 0.8833, 0.2177, 0.795], ["O", 0.7605, 0.5315, 0.5908], ["Ga", 0.968, 0.5785, 0.858], ["Ga", 0.6131, 0.6246, 0.9225], ["O", 0.8446, 0.2109, 0.6307], ["O", 0.9634, 0.7071, 0.619], ["O", 0.8857, 0.3891, 0.5343], ["O", 0.7307, 0.0478, 0.957], ["O", 0.1164, 0.3469, 0.8083], ["O", 0.3952, 0.9932, 0.8895], ["O", 0.7994, 0.9812, 0.7422], ["O", 0.0769, 0.609, 0.8122], ["Ga", 0.2004, 0.497, 0.8002], ["O", 0.3952, 0.7023, 0.7166], ["O", 0.7733, 0.9564, 0.5954], ["O", 0.5786, 0.6497, 0.6612], ["Ga", 0.6284, 0.9533, 0.7697], ["O", 0.9104, 0.2227, 0.706], ["Zn", 0.1973, 0.4968, 0.6229], ["O", 0.3426, 0.8593, 0.5433], ["Ga", 0.5247, 0.5975, 0.7117], ["O", 0.0454, 0.8663, 0.8069], ["O", 0.9846, 0.1512, 0.572], ["O", 0.0814, 0.8721, 0.5786], ["Ga", 0.2617, 0.2017, 0.6174], ["O", 0.6655, 0.1122, 0.7875], ["Ga", 0.7499, 0.5606, 0.7911], ["Zn", 0.798, 0.9601, 0.4761], ["O", 0.759, 0.7985, 0.461], ["O", 0.6895, 0.259, 0.7186], ["Zn", 0.5945, 0.0158, 0.6053], ["Ga", 0.2125, 0.9573, 0.5609], ["Ga", 0.9298, 0.3485, 0.4815], ["O", 0.2022, 0.2829, 0.5708], ["O", 0.8008, 0.273, 0.4584], ["Ga", 0.6069, 0.5463, 0.616], ["O", 0.5306, 0.7165, 0.9587], ["Ga", 0.8129, 0.1174, 0.5769], ["Ga", 0.8893, 0.8849, 0.7074], ["O", 0.6491, 0.8594, 0.8163], ["O", 0.5712, 0.354, 0.7964], ["Ga", 0.6124, 0.645, 0.5207], ["Ga", 0.8828, 0.8621, 0.6223], ["Ga", 0.346, 0.641, 0.8743], ["O", 0.279, 0.8165, 0.4521], ["O", 0.8758, 0.4805, 0.669], ["O", 0.2391, 0.539, 0.9597], ["O", 0.2449, 0.7361, 0.9065], ["O", 0.3397, 0.0035, 0.6986], ["Ga", 0.9087, 0.543, 0.6175], ["Ga", 0.8054, 0.1552, 0.7472], ["Ga", 0.397, 0.8479, 0.4885], ["Ga", 0.2225, 0.6976, 0.7082], ["O", 0.4768, 0.4585, 0.4577], ["O", 0.6955, 0.0562, 0.4299], ["Ga", 0.523, 0.2807, 0.5716], ["Ga", 0.6023, 0.2124, 0.8271], ["O", 0.6385, 0.3984, 0.6532], ["Ga", 0.2444, 0.2233, 0.5162], ["Ga", 0.0049, 0.0903, 0.5138], ["O", 0.1788, 0.061, 0.5184], ["Ga", 0.3391, 0.9321, 0.6481], ["O", 0.6271, 0.625, 0.428], ["O", 0.9315, 0.741, 0.8722], ["O", 0.5065, 0.9008, 0.6357], ["O", 0.8762, 0.3729, 0.9833], ["O", 0.8549, 0.4729, 0.831], ["Ga", 0.5956, 0.3739, 0.7424], ["Ga", 0.7392, 0.4701, 0.5367], ["Ga", 0.7855, 0.3201, 0.6722], ["O", 0.1204, 0.5891, 0.678], ["Ga", 0.0146, 0.8883, 0.8625], ["O", 0.5597, 0.2068, 0.4462], ["Ga", 0.1484, 0.959, 0.7748], ["O", 0.9638, 0.4857, 0.4546], ["Zn", 0.6654, 0.1636, 0.9232], ["O", 0.483, 0.4378, 0.5973], ["O", 0.7811, 0.8124, 0.6681], ["Ga", 0.0267, 0.3153, 0.5649], ["O", 0.6687, 0.7321, 0.8823], ["O", 0.484, 0.2789, 0.8614], ["O", 0.9152, 0.4903, 0.7547], ["O", 0.5499, 0.6714, 0.5765], ["O", 0.4342, 0.2138, 0.6224], ["O", 0.2927, 0.3892, 0.6564], ["O", 0.2257, 0.5256, 0.7456], ["O", 0.0694, 0.5179, 0.895], ["O", 0.4918, 0.9746, 0.4711], ["Ga", 0.7854, 0.8101, 0.8482], ["Ga", 0.4971, 0.3161, 0.4855], ["Ga", 0.3884, 0.7001, 0.5616], ["O", 0.0816, 0.042, 0.733], ["O", 0.572, 0.8629, 0.7228], ["O", 0.3768, 0.3708, 0.9887], ["O", 0.6418, 0.1572, 0.5781], ["O", 0.2511, 0.6405, 0.5889], ["O", 0.1318, 0.6337, 0.4261], ["Ga", 0.4689, 0.3609, 0.65], ["O", 0.0126, 0.1699, 0.8672], ["O", 0.3966, 0.7675, 0.8404], ["O", 0.3294, 0.5102, 0.8357], ["Ga", 0.5577, 0.7327, 0.8374], ["O", 0.4614, 0.4309, 0.7098], ["O", 0.2221, 0.0607, 0.8132], ["Ga", 0.2116, 0.1207, 0.7094], ["O", 0.8747, 0.8806, 0.9887], ["O", 0.5964, 0.5774, 0.8188], ["Ga", 0.3961, 0.8755, 0.7367], ["O", 0.2319, 0.2139, 0.8892], ["O", 0.72, 0.1928, 0.8688], ["O", 0.3683, 0.8714, 0.9843], ["O", 0.973, 0.7379, 0.7261], ["Ga", 0.1097, 0.1275, 0.917], ["O", 0.1188, 0.9602, 0.8967], ["O", 0.7194, 0.5266, 0.9499], ["O", 0.0393, 0.4528, 0.5985], ["O", 0.285, 0.0304, 0.6058], ["O", 0.9636, 0.9627, 0.6618], ["Ga", 0.9886, 0.7237, 0.7826], ["O", 0.1316, 0.1324, 0.4231]]}, "structure_after_r2scan": {"lattice_angstrom": [[10.88, 0.0, 0.0], [0.0, 10.88, 0.0], [0.0, 0.0, 32.713]], "sites_fractional": [["Si", 0.0249, 0.0242, 0.416], ["Si", 0.2342, 0.2325, 0.4193], ["Si", 0.0243, 0.5345, 0.4161], ["Si", 0.2303, 0.7384, 0.4139], ["Si", 0.5226, 0.0736, 0.4373], ["Si", 0.7441, 0.2126, 0.4149], ["Si", 0.5216, 0.515, 0.4186], ["Si", 0.7166, 0.7376, 0.4204], ["Si", 0.1286, 0.3796, 0.3763], ["Si", 0.3852, 0.1193, 0.3788], ["Si", 0.1223, 0.8761, 0.374], ["Si", 0.3785, 0.6235, 0.377], ["Si", 0.6274, 0.3655, 0.3784], ["Si", 0.8849, 0.1222, 0.3717], ["Si", 0.6291, 0.868, 0.3707], ["Si", 0.8693, 0.634, 0.376], ["Si", 0.0048, 0.2553, 0.3326], ["Si", 0.254, 0.0003, 0.3345], ["Si", 0.9964, 0.7525, 0.3328], ["Si", 0.2537, 0.5013, 0.3336], ["Si", 0.5, 0.2495, 0.3345], ["Si", 0.7526, 0.9997, 0.3323], ["Si", 0.4959, 0.7481, 0.3327], ["Si", 0.7492, 0.4968, 0.335], ["Si", 0.125, 0.125, 0.291], ["Si", 0.375, 0.375, 0.291], ["Si", 0.125, 0.625, 0.291], ["Si", 0.375, 0.875, 0.291], ["Si", 0.625, 0.125, 0.291], ["Si", 0.875, 0.375, 0.291], ["Si", 0.625, 0.625, 0.291], ["Si", 0.875, 0.875, 0.291], ["Si", 0.0, 0.0, 0.2494], ["Si", 0.25, 0.25, 0.2494], ["Si", 0.0, 0.5, 0.2494], ["Si", 0.25, 0.75, 0.2494], ["Si", 0.5, 0.0, 0.2494], ["Si", 0.75, 0.25, 0.2494], ["Si", 0.5, 0.5, 0.2494], ["Si", 0.75, 0.75, 0.2494], ["Si", 0.125, 0.375, 0.2079], ["Si", 0.375, 0.125, 0.2079], ["Si", 0.125, 0.875, 0.2079], ["Si", 0.375, 0.625, 0.2079], ["Si", 0.625, 0.375, 0.2079], ["Si", 0.875, 0.125, 0.2079], ["Si", 0.625, 0.875, 0.2079], ["Si", 0.875, 0.625, 0.2079], ["Si", 0.0, 0.25, 0.1663], ["Si", 0.25, 0.0, 0.1663], ["Si", 0.0, 0.75, 0.1663], ["Si", 0.25, 0.5, 0.1663], ["Si", 0.5, 0.25, 0.1663], ["Si", 0.75, 0.0, 0.1663], ["Si", 0.5, 0.75, 0.1663], ["Si", 0.75, 0.5, 0.1663], ["Si", 0.125, 0.125, 0.1247], ["Si", 0.375, 0.375, 0.1247], ["Si", 0.125, 0.625, 0.1247], ["Si", 0.375, 0.875, 0.1247], ["Si", 0.625, 0.125, 0.1247], ["Si", 0.875, 0.375, 0.1247], ["Si", 0.625, 0.625, 0.1247], ["Si", 0.875, 0.875, 0.1247], ["Si", 0.9991, 0.004, 0.0837], ["Si", 0.2468, 0.2494, 0.0824], ["Si", 0.999, 0.5009, 0.082], ["Si", 0.248, 0.7492, 0.0834], ["Si", 0.5012, 0.0006, 0.0831], ["Si", 0.7461, 0.2512, 0.0826], ["Si", 0.5034, 0.4989, 0.082], ["Si", 0.745, 0.7493, 0.0819], ["Si", 0.1197, 0.3715, 0.0397], ["Si", 0.3759, 0.1242, 0.0413], ["Si", 0.1201, 0.8752, 0.0427], ["Si", 0.3735, 0.6235, 0.0423], ["Si", 0.6241, 0.3714, 0.0373], ["Si", 0.8714, 0.1265, 0.0424], ["Si", 0.62, 0.877, 0.0395], ["Si", 0.8684, 0.6216, 0.0398], ["Si", 0.9717, 0.2655, 0.9986], ["Si", 0.2659, 0.9801, 0.003], ["Si", 0.9718, 0.7738, 0.0024], ["Si", 0.2723, 0.4749, 0.0023], ["Si", 0.4753, 0.2633, 0.9966], ["Si", 0.7685, 0.9849, 0.0003], ["Si", 0.4701, 0.7706, 0.0002], ["Si", 0.7678, 0.4773, 0.9952], ["O", 0.45, 0.6989, 0.5049], ["O", 0.0244, 0.727, 0.9596], ["O", 0.5054, 0.211, 0.95], ["O", 0.4773, 0.5454, 0.8935], ["O", 0.6533, 0.5319, 0.742], ["Ga", 0.1176, 0.6198, 0.9334], ["Ga", 0.2676, 0.903, 0.9181], ["O", 0.0501, 0.2587, 0.5063], ["O", 0.2207, 0.8192, 0.7498], ["Ga", 0.9619, 0.133, 0.662], ["O", 0.2748, 0.2771, 0.4651], ["O", 0.2233, 0.0296, 0.9574], ["O", 0.2336, 0.7879, 0.6569], ["Ga", 0.1482, 0.1961, 0.839], ["O", 0.0163, 0.1923, 0.9587], ["O", 0.5962, 0.3563, 0.5307], ["Ga", 0.8526, 0.128, 0.8473], ["O", 0.3928, 0.241, 0.5322], ["Ga", 0.2699, 0.3979, 0.7144], ["O", 0.8113, 0.7022, 0.8015], ["O", 0.8222, 0.0692, 0.5196], ["O", 0.2668, 0.2473, 0.735], ["O", 0.1331, 0.1677, 0.6592], ["Zn", 0.3885, 0.1753, 0.9042], ["O", 0.8532, 0.9596, 0.8555], ["Zn", 0.3638, 0.958, 0.834], ["O", 0.4403, 0.9555, 0.7817], ["Ga", 0.9403, 0.3693, 0.7949], ["Ga", 0.1253, 0.7276, 0.6174], ["Ga", 0.6065, 0.8093, 0.671], ["Ga", 0.4818, 0.4442, 0.8441], ["O", 0.9656, 0.9967, 0.4614], ["Ga", 0.9597, 0.5604, 0.7073], ["O", 0.8709, 0.2133, 0.7958], ["O", 0.7482, 0.5254, 0.5913], ["Ga", 0.9551, 0.5738, 0.859], ["Ga", 0.6048, 0.6213, 0.9245], ["O", 0.8367, 0.211, 0.6307], ["O", 0.9538, 0.6961, 0.6218], ["O", 0.8681, 0.3784, 0.5345], ["O", 0.727, 0.0421, 0.9578], ["O", 0.1054, 0.3425, 0.8098], ["O", 0.3852, 0.9923, 0.8905], ["O", 0.7866, 0.9777, 0.7428], ["O", 0.0629, 0.6041, 0.813], ["Ga", 0.1883, 0.494, 0.8023], ["O", 0.3898, 0.6964, 0.7186], ["O", 0.7713, 0.9526, 0.5954], ["O", 0.5715, 0.6425, 0.6623], ["Ga", 0.6163, 0.9503, 0.7706], ["O", 0.8989, 0.2164, 0.7066], ["Zn", 0.2081, 0.4617, 0.6079], ["O", 0.3228, 0.8528, 0.5434], ["Ga", 0.5172, 0.5901, 0.7128], ["O", 0.0334, 0.8589, 0.8074], ["O", 0.9736, 0.1429, 0.5725], ["O", 0.0669, 0.8624, 0.5863], ["Ga", 0.2495, 0.1874, 0.6179], ["O", 0.6496, 0.1103, 0.7874], ["Ga", 0.73, 0.5542, 0.7944], ["Zn", 0.7811, 0.9697, 0.4734], ["O", 0.7467, 0.8023, 0.4633], ["O", 0.6795, 0.255, 0.7191], ["Zn", 0.5944, 0.001, 0.6055], ["Ga", 0.1922, 0.9465, 0.5627], ["Ga", 0.9236, 0.3496, 0.4818], ["O", 0.189, 0.285, 0.5748], ["O", 0.806, 0.2684, 0.4554], ["Ga", 0.5934, 0.5402, 0.616], ["O", 0.5179, 0.7196, 0.9573], ["Ga", 0.801, 0.1144, 0.5763], ["Ga", 0.8739, 0.8812, 0.7071], ["O", 0.6384, 0.859, 0.8177], ["O", 0.5813, 0.3573, 0.7992], ["Ga", 0.6007, 0.6375, 0.518], ["Ga", 0.8895, 0.8604, 0.6205], ["Ga", 0.337, 0.6367, 0.8774], ["O", 0.2699, 0.8212, 0.4525], ["O", 0.8647, 0.4742, 0.6698], ["O", 0.2298, 0.5314, 0.9597], ["O", 0.2361, 0.7325, 0.9089], ["O", 0.3308, 0.9981, 0.6987], ["Ga", 0.8966, 0.5353, 0.6181], ["Ga", 0.7941, 0.1507, 0.748], ["Ga", 0.3878, 0.8505, 0.4887], ["Ga", 0.2179, 0.6893, 0.7105], ["O", 0.4684, 0.4694, 0.4623], ["O", 0.6772, 0.0739, 0.4291], ["Ga", 0.509, 0.273, 0.574], ["Ga", 0.5953, 0.2107, 0.8284], ["O", 0.6256, 0.3917, 0.6531], ["Ga", 0.2275, 0.2207, 0.5176], ["Ga", 0.9906, 0.0878, 0.5126], ["O", 0.1633, 0.0569, 0.5217], ["Ga", 0.3327, 0.924, 0.6483], ["O", 0.6235, 0.623, 0.4306], ["O", 0.9204, 0.7365, 0.8732], ["O", 0.4995, 0.8934, 0.636], ["O", 0.8715, 0.3716, 0.9842], ["O", 0.8422, 0.4675, 0.8313], ["Ga", 0.5879, 0.3688, 0.7441], ["Ga", 0.7249, 0.4648, 0.5374], ["Ga", 0.7744, 0.3167, 0.6729], ["O", 0.107, 0.5955, 0.6814], ["Ga", 0.0056, 0.8825, 0.8636], ["O", 0.5196, 0.2133, 0.4522], ["Ga", 0.137, 0.9512, 0.7757], ["O", 0.9676, 0.4902, 0.459], ["Zn", 0.657, 0.1568, 0.9251], ["O", 0.4652, 0.432, 0.599], ["O", 0.7721, 0.8136, 0.6664], ["Ga", 0.0072, 0.3085, 0.5663], ["O", 0.6578, 0.7265, 0.8829], ["O", 0.47, 0.275, 0.8601], ["O", 0.9135, 0.4831, 0.7545], ["O", 0.5373, 0.6611, 0.5756], ["O", 0.4183, 0.209, 0.6254], ["O", 0.2836, 0.3998, 0.6578], ["O", 0.2221, 0.523, 0.748], ["O", 0.0587, 0.5157, 0.8956], ["O", 0.4914, 0.9701, 0.4712], ["Ga", 0.774, 0.8066, 0.8498], ["Ga", 0.4732, 0.3239, 0.4893], ["Ga", 0.377, 0.6959, 0.5606], ["O", 0.0736, 0.0387, 0.7345], ["O", 0.5627, 0.8619, 0.7227], ["O", 0.3722, 0.3692, 0.9891], ["O", 0.6288, 0.1499, 0.5804], ["O", 0.2401, 0.6293, 0.587], ["O", 0.1311, 0.633, 0.4283], ["Ga", 0.4544, 0.3571, 0.652], ["O", 0.0026, 0.1637, 0.8679], ["O", 0.384, 0.7656, 0.8435], ["O", 0.3169, 0.5072, 0.838], ["Ga", 0.5446, 0.7343, 0.8388], ["O", 0.4525, 0.4247, 0.7125], ["O", 0.2105, 0.0545, 0.8139], ["Ga", 0.2027, 0.1152, 0.7103], ["O", 0.8703, 0.8779, 0.9905], ["O", 0.5758, 0.5788, 0.8189], ["Ga", 0.3869, 0.8709, 0.737], ["O", 0.2215, 0.2091, 0.8899], ["O", 0.7094, 0.1852, 0.87], ["O", 0.3597, 0.8696, 0.9851], ["O", 0.9483, 0.7344, 0.7278], ["Ga", 0.1011, 0.1216, 0.9186], ["O", 0.111, 0.9549, 0.8973], ["O", 0.7131, 0.5264, 0.9519], ["O", 0.0269, 0.4477, 0.5978], ["O", 0.2736, 0.0205, 0.6061], ["O", 0.955, 0.9607, 0.6632], ["Ga", 0.9711, 0.7173, 0.7836], ["O", 0.1282, 0.1288, 0.4269]]}, "definitions": "The barrier for holes is the channel's valence edge less the insulator's, and that for electrons is the insulator's conduction edge less the channel's. By our own rule, the glass's valence edge passes over one filled level for every 20 anions, which in oxides usually puts it 0.2 to 0.7 eV under the highest, and with nitrogen can put it further. Its conduction edge passes over up to as many empty levels that are spread over fewer than ten atoms.", "notes_on_the_results": {"why_null": "Most of this design's stacks have no gap, so charge can cross their interfaces and pin the line-up. The mean barriers are left null, as are those of each stack with no gap."}, "run_times": ["r²SCAN and HSE06 on the channel's crystal in our DFT code (8 atoms): 26 s on 16 vCPUs (Intel Xeon).", "melt, quench and vibrations of the glass with PET-MAD, 6 runs (125 atoms): 3,439 to 6,053 s each on 4 vCPUs (AMD EPYC).", "r²SCAN relaxation of the glass in our DFT code, 6 runs (125 atoms): 181 to 2,548 s each on 16 vCPUs (AMD EPYC, Intel Xeon).", "levels of the glass in our DFT code, once with HSE06 and twice with dielectric-dependent PBE0, 6 runs (125 atoms): 420 to 865 s each on 16 vCPUs (AMD EPYC, Intel Xeon).", "melt and quench of the insulator on the channel with PET-MAD, 10 runs (241 atoms): 1,138 to 1,603 s each on 16 vCPUs (AMD EPYC).", "r²SCAN relaxation of the stack in our DFT code, 10 runs (241 atoms): 120 to 418 s each on 16 vCPUs (AMD EPYC, Intel Xeon)."]}